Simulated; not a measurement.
{"formula": "Ba2AgSb", "space_group": "Fm-3m", "property": "dielectric response", "method": {"name": "r²SCAN perturbation theory for the field, and r²SCAN+rVV10 finite displacements for the vibrations, at 0 K", "program": "dft"}, "notes": ["In our tests on crystals that have gaps under 1.5 eV and no Pb or Bi, the electronic permittivity was up to 40% off.", "The indices and the reflectance, at normal incidence, hold well below the gap and above the vibrations, and the polarisability is by Clausius and Mossotti's relation.", "The listed frequencies are harmonic, at Γ and transverse, with each degenerate set given once. Stability away from Γ wasn't calculated.", "The values leave out spin–orbit coupling."], "caution": "Some of these results are doubtful; see the notes after them.", "values": {"static_permittivity": 34.4, "electronic_permittivity": 21.5, "ionic_permittivity": 12.8, "refractive_index": 4.64, "principal_refractive_indices": [4.641, 4.641, 4.641], "birefringence": 0.0, "reflectance_below_the_gap": 0.417, "electronic_polarisability_Å3_per_formula_unit": 29.3, "static_permittivity_tensor": [[34.4, 0, 0], [0, 34.4, 0], [0, 0, 34.4]], "electronic_permittivity_tensor": [[21.5, 0, 0], [0, 21.5, 0], [0, 0, 21.5]], "born_charges_e": [{"site": "Ba", "mean": 2.87}, {"site": "Ag", "mean": -0.55}, {"site": "Sb", "mean": -5.19}], "infrared_active_frequencies_cm-1": [58, 97], "permittivity_that_each_adds": [0.01, 12.8], "other_optical_frequencies_cm-1": [86], "highest_polar_longitudinal_frequency_cm-1": 122}, "structure": {"cell": {"a": 8.259}, "sites": [["Ba", "8c", 0.25, 0.25, 0.25], ["Ag", "4a", 0, 0, 0], ["Sb", "4b", 0.5, 0.5, 0.5]], "relaxed_in": "r²SCAN+rVV10", "starting_structure": "a calculated one from the Alexandria database"}, "ground_state": {"method": "r²SCAN+rVV10", "program": "dft", "energy_above_hull_meV_per_atom": 48, "magnetic_order": "none"}, "notes_on_the_results": {"notes": ["The least direct gap is only 0.80 eV in r²SCAN+rVV10, whose gaps are usually too narrow, so the electronic permittivity and the figures that grow with it may be too large. In our tests r²SCAN's ε∞ was 7% above measurement in GaAs, but 29% in Cu₂O, whose band edge has d states.", "Of the 12.8 that the ions add to the mean permittivity, 12.8 comes from the vibration at 97 cm⁻¹ (kinetic energy 63% Sb and 36% Ba). The polar vibrations' mean frequency, weighted by what each adds and taken over inverse squares, is 97 cm⁻¹.", "The lowest optical vibration's kinetic energy is 77% Ag and 13% Sb, and the highest one's 63% Sb and 36% Ba.", "The structure's symmetry forbids piezoelectricity.", "The remaining notes are on the crystal's structure and ground state.", "In r²SCAN+rVV10, a gap as narrow as this crystal's is often half the real one, or less."], "on_the_method": {"known_error": "In our tests against measurements, in r²SCAN, electronic permittivities over 5, in transition metals' compounds, were typically 16% too high (12 crystals), and static ones from 20 to 40 were 16% off (20, mostly measured at room temperature)."}}, "run_times": {"this_property": ["r²SCAN+rVV10 finite-difference Γ-point phonons with their ground state (4 atoms, 6×6×6 k-mesh): 13 s on 16 vCPUs (Intel Xeon).", "r²SCAN DFPT permittivity and Born charges with their ground state (4 atoms, 6×6×6 k-mesh, 9×9×9 k-mesh for the density and further k-points of its own for the field's response): 97 s on 4 vCPUs (Intel Xeon).", "Together these used 9.9 vCPU-minutes."]}}